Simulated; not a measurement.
{"material": "amorphous SiO₂/largely crystalline HfO₂ with an oxide layer of 75% Zr and 25% Pr", "family": "dipole layers between amorphous silica and largely crystalline hafnia", "design": {"dopant": "Pr", "codopant": "Zr", "share": 75}, "added_cations_1e14_per_cm2": {"Pr": 1.81, "Zr": 5.44}, "method": "Learned potentials made this structure. NEP89 quenched the two films, and PET-MAD relaxed them, and then, with every mass set to 25 u, melted the middle of the stack at 5000 K, held it at 3200 K for 4.5 ps, cooled it to 1400 K in 9 ps and then to 100 K, and relaxed it. r²SCAN in our DFT code at 500 eV (PAW, Γ point, dipole correction) then relaxed it for up to 12 steps, towards 0.12 eV/Å. Atoms tagged 0 stayed where the potentials put them, and those tagged 2 moved as one body. The undoped stacks' and crystalline oxides' values were calculated beforehand in our DFT code, with the same PAW files. A threshold shift is the vacuum step of a blank, which is the same stack with a layer of HfO₂, less this stack's. The learned potential is poor for open 4f shells, so it melted La in place of Pr, and only the DFT relaxation tells the two apart. There Pr is trivalent, with its 4f electrons held in the core, so their levels are left out of the gap.", "check_against_measurements": "This method missed its check: for six elements, differences between mean shifts were 0.32 V off, where 0.25 was allowed and predicting no change gives 0.44. That supports a large change's direction, and not its size. The other quantities are unchecked. No measured shift was compared for Pr. No measured shift was compared for Zr.", "limits": "There is no silicon channel, gate metal or fixed charge, and the layer was put at the interface by hand. The potentials have no explicit long-range electrostatics. PET-MAD's energies favour large dipoles more than r²SCAN's do, so it probably exaggerates differences between layers. The slab's free faces can set its gap. The melt's height is fixed by an assumed volume for each oxide, which the added thickness mostly repeats.", "note": "This is one small glass. Its step scatters from glass to glass by 0.6 to 1.2 V, depending on the layer, so only the mean of many is a prediction. A state's shares are as our DFT code divides it among the atoms, and another division would give other shares.", "caution": "Some of these results are doubtful; see the notes after them.", "zero_of_the_shifts": "The blank only adds HfO₂ to HfO₂, which should shift nothing, yet its vacuum step lies 0.26 ± 0.05 V from that of the stack with no layer, for an unknown cause. So the zero of these shifts is unsure by about that much, and those from the blank were mostly more negative than the measured ones.", "threshold_shift_of_all_cells_V": {"mean": -0.261, "standard_error": 0.068, "cells": 128, "mean_from_the_stack_with_no_layer": 0.004}, "r2SCAN": {"vacuum_step_hafnia_less_silica_eV": -0.173, "slab_gap_eV": 3.686, "highest_filled_state_shares": {"O": 0.96, "Si": 0.0, "Hf": 0.04, "Zr": 0.0, "Pr": 0.0}, "lowest_empty_state_shares": {"O": 0.37, "Si": 0.04, "Hf": 0.01, "Zr": 0.5, "Pr": 0.09}, "threshold_shift_V": -1.178, "largest_force_left_eV_per_angstrom": 0.083, "dopants": {"Pr": {"effective_coordination_number": 4.76, "oxygen_bond_angstrom": 2.387, "share_of_its_oxygens_on_Si": 0.5, "share_of_its_oxygens_on_Hf": 0.33}, "Zr": {"effective_coordination_number": 5.12, "oxygen_bond_angstrom": 2.086, "share_of_its_oxygens_on_Si": 0.35, "share_of_its_oxygens_on_Hf": 0.54}}, "Si_O_Si_bridges": 41, "oxygens_on_one_Si": 14, "O_O_bonds": 0}, "structure_from_the_learned_potentials": {"cell_angstrom": [10.5, 10.5, 29.0], "elements": "O O O O Si O O Si O Si O Si O O O O O Si Si O O Si Si Si O Si O O O Si O O O Si Si O O O Si O Si O O Si O Si O O Si O O O O O Si O O O O O O Si O Si Si O O O Si O O Si O O Hf O O O O O Hf O Hf Hf O O O Hf Hf O Hf Hf O O Hf Hf O O O O O O O O O Hf O O Hf Hf O O O O O O O Hf O O O Hf Hf Hf O Hf Hf O O O Hf O O O Hf O O O Hf O Hf O Hf O O O Zr O O Zr O Zr O Pr O O O O O Zr Zr O O O O Pr Zr", "tags": "11101010110011101010101001111111010100000111000000000001100111001111000111221212221211212222211111112212122121221211212111211122221221122111212211111111111111111111111", "positions_angstrom": [[2.645, 8.693, 12.673], [7.64, 8.046, 9.816], [1.613, 0.276, 11.67], [5.884, 2.443, 5.471], [0.466, 0.217, 10.57], [0.564, 1.267, 5.386], [3.244, 4.844, 11.497], [8.22, 1.629, 8.271], [9.014, 6.018, 9.298], [4.117, 5.14, 10.194], [4.979, 0.571, 7.237], [3.121, 4.092, 7.654], [7.249, 6.51, 12.116], [3.277, 0.844, 13.563], [0.214, 5.07, 11.347], [8.508, 2.124, 5.232], [7.596, 9.081, 12.398], [9.2, 8.319, 5.848], [1.487, 8.278, 8.981], [8.0, 7.351, 5.242], [5.555, 1.099, 9.699], [5.835, 0.018, 8.49], [7.979, 7.848, 11.471], [1.862, 1.843, 8.748], [3.276, 1.653, 5.602], [4.388, 7.811, 9.026], [8.284, 2.091, 9.845], [3.137, 5.019, 8.943], [0.627, 1.608, 9.736], [3.016, 7.412, 13.584], [5.216, 3.882, 10.077], [0.972, 6.89, 9.606], [7.012, 6.582, 7.52], [10.209, 6.318, 10.436], [3.934, 6.487, 6.141], [3.007, 8.488, 9.508], [9.583, 1.3, 7.468], [5.411, 6.386, 5.447], [4.66, 1.943, 6.421], [0.157, 7.94, 5.199], [6.974, 6.236, 5.918], [9.525, 0.272, 11.268], [3.151, 2.069, 9.745], [9.559, 2.687, 13.853], [1.915, 0.639, 7.657], [9.534, 1.0, 5.865], [1.792, 3.168, 7.786], [2.84, 7.321, 5.282], [8.152, 7.243, 8.48], [7.395, 0.229, 8.083], [2.162, 9.77, 5.396], [4.149, 7.168, 7.583], [7.429, 4.682, 5.6], [3.195, 5.057, 6.366], [1.643, 8.293, 5.779], [4.773, 2.33, 11.941], [4.839, 6.598, 10.054], [9.048, 9.944, 5.597], [7.467, 2.858, 7.513], [9.589, 7.475, 11.413], [9.026, 3.976, 14.688], [8.507, 1.518, 11.383], [4.41, 3.12, 7.51], [1.981, 0.748, 6.011], [4.652, 2.268, 10.35], [0.578, 9.47, 9.577], [5.444, 9.023, 8.877], [9.153, 2.85, 12.199], [7.337, 3.072, 5.905], [9.196, 7.953, 7.451], [1.437, 8.235, 7.376], [2.234, 10.214, 13.034], [8.992, 1.282, 14.306], [0.401, 8.44, 20.147], [2.184, 0.466, 23.373], [0.432, 6.864, 23.797], [6.893, 3.432, 17.01], [2.188, 9.713, 21.789], [7.372, 0.447, 19.72], [5.685, 9.72, 21.785], [9.184, 0.467, 23.371], [5.685, 7.193, 21.986], [9.144, 9.826, 19.671], [5.684, 0.47, 23.369], [9.431, 3.223, 17.833], [6.12, 8.709, 15.086], [5.684, 1.943, 21.979], [5.284, 10.256, 16.303], [7.436, 8.307, 22.269], [7.435, 4.424, 23.742], [5.684, 5.719, 23.374], [0.436, 3.052, 22.271], [3.936, 4.424, 23.746], [9.079, 5.752, 18.095], [7.578, 10.366, 13.988], [9.268, 4.379, 19.615], [1.587, 8.907, 18.006], [2.019, 3.488, 17.87], [1.919, 6.16, 13.583], [2.555, 1.027, 18.834], [0.435, 4.422, 23.742], [9.185, 7.188, 21.976], [0.463, 3.213, 20.05], [7.438, 6.867, 23.796], [7.446, 8.477, 20.168], [7.436, 3.056, 22.268], [2.185, 7.185, 21.983], [0.715, 7.155, 16.41], [3.934, 8.305, 22.273], [7.827, 8.519, 16.546], [7.435, 9.674, 23.744], [0.433, 9.672, 23.74], [7.689, 3.162, 19.923], [2.185, 1.935, 21.981], [2.293, 6.157, 18.412], [3.943, 8.945, 20.067], [3.933, 6.865, 23.801], [3.84, 2.326, 18.212], [9.186, 1.938, 21.981], [7.31, 0.203, 16.574], [5.943, 8.825, 17.71], [2.059, 4.619, 19.652], [3.934, 3.056, 22.271], [1.56, 9.071, 16.027], [3.033, 3.541, 14.077], [2.083, 9.762, 19.725], [2.184, 5.716, 23.374], [5.684, 4.471, 21.787], [3.934, 1.615, 23.797], [3.936, 9.674, 23.746], [0.507, 1.811, 18.383], [7.434, 1.617, 23.794], [9.182, 9.716, 21.786], [0.402, 0.466, 19.939], [5.869, 9.571, 19.597], [9.186, 4.465, 21.785], [0.435, 1.614, 23.8], [0.328, 5.734, 19.928], [0.297, 7.163, 18.43], [3.92, 2.343, 16.12], [9.184, 5.718, 23.368], [7.593, 6.488, 15.871], [0.436, 8.302, 22.268], [2.187, 4.464, 21.79], [4.744, 5.844, 15.854], [7.226, 1.223, 12.248], [1.711, 4.445, 12.655], [9.289, 0.757, 18.177], [9.213, 8.526, 18.054], [5.901, 6.547, 14.557], [5.328, 0.931, 18.216], [7.572, 1.8, 18.148], [6.062, 4.282, 13.725], [7.167, 4.354, 11.766], [3.794, 3.44, 19.888], [0.959, 1.076, 16.564], [1.215, 10.219, 14.307], [8.809, 9.11, 15.013], [0.7, 2.832, 13.832], [8.318, 4.637, 16.493], [4.886, 2.597, 13.916], [3.245, 10.262, 16.157], [4.471, 6.911, 13.194], [5.819, 0.904, 14.596], [2.906, 7.85, 15.147], [2.55, 5.543, 16.189], [2.189, 1.647, 15.152]]}, "structure_after_r2SCAN": {"cell_angstrom": [10.5, 10.5, 29.0], "elements": "O O O O Si O O Si O Si O Si O O O O O Si Si O O Si Si Si O Si O O O Si O O O Si Si O O O Si O Si O O Si O Si O O Si O O O O O Si O O O O O O Si O Si Si O O O Si O O Si O O Hf O O O O O Hf O Hf Hf O O O Hf Hf O Hf Hf O O Hf Hf O O O O O O O O O Hf O O Hf Hf O O O O O O O Hf O O O Hf Hf Hf O Hf Hf O O O Hf O O O Hf O O O Hf O Hf O Hf O O O Zr O O Zr O Zr O Pr O O O O O Zr Zr O O O O Pr Zr", "tags": "11101010110011101010101001111111010100000111000000000001100111001111000111221212221211212222211111112212122121221211212111211122221221122111212211111111111111111111111", "positions_angstrom": [[2.685, 8.599, 12.448], [7.641, 7.981, 9.831], [1.731, 0.182, 11.398], [5.884, 2.443, 5.471], [0.455, 0.174, 10.462], [0.564, 1.267, 5.386], [3.274, 4.719, 11.438], [8.22, 1.629, 8.271], [9.026, 5.97, 9.179], [4.123, 5.141, 10.161], [4.979, 0.571, 7.237], [3.121, 4.092, 7.654], [7.133, 6.341, 12.037], [3.25, 0.793, 13.35], [0.234, 4.844, 11.116], [8.508, 2.124, 5.232], [7.663, 8.896, 12.4], [9.2, 8.319, 5.848], [1.453, 8.246, 8.975], [8.0, 7.351, 5.242], [5.535, 1.107, 9.683], [5.835, 0.018, 8.49], [7.959, 7.654, 11.472], [1.862, 1.843, 8.748], [3.276, 1.653, 5.602], [4.36, 7.827, 9.025], [8.263, 2.042, 9.843], [3.127, 5.035, 8.923], [0.587, 1.598, 9.678], [2.904, 7.286, 13.367], [5.232, 3.892, 9.981], [0.966, 6.852, 9.597], [7.012, 6.582, 7.52], [10.199, 6.167, 10.344], [3.934, 6.487, 6.141], [2.971, 8.504, 9.485], [9.583, 1.3, 7.468], [5.411, 6.386, 5.447], [4.66, 1.943, 6.421], [0.157, 7.94, 5.199], [6.974, 6.236, 5.918], [9.579, 0.224, 11.267], [3.135, 2.092, 9.766], [9.537, 2.574, 13.751], [1.915, 0.639, 7.657], [9.534, 1.0, 5.865], [1.792, 3.168, 7.786], [2.84, 7.321, 5.282], [8.152, 7.243, 8.48], [7.395, 0.229, 8.083], [2.162, 9.77, 5.396], [4.149, 7.168, 7.583], [7.429, 4.682, 5.6], [3.195, 5.057, 6.366], [1.643, 8.293, 5.779], [4.9, 2.418, 11.908], [4.799, 6.616, 10.048], [9.048, 9.944, 5.597], [7.467, 2.858, 7.513], [9.545, 7.202, 11.42], [9.077, 3.905, 14.539], [8.482, 1.392, 11.35], [4.41, 3.12, 7.51], [1.981, 0.748, 6.011], [4.654, 2.291, 10.332], [0.463, 9.416, 9.479], [5.436, 9.026, 8.88], [9.044, 2.764, 12.141], [7.337, 3.072, 5.905], [9.196, 7.953, 7.451], [1.437, 8.235, 7.376], [2.27, 10.119, 12.794], [8.926, 1.212, 14.262], [0.292, 8.186, 19.84], [2.046, 0.191, 23.059], [0.293, 6.589, 23.483], [6.742, 3.167, 16.698], [2.049, 9.438, 21.475], [7.234, 0.192, 19.428], [5.547, 9.445, 21.471], [9.045, 0.192, 23.057], [5.546, 6.918, 21.672], [9.001, 9.598, 19.389], [5.546, 0.195, 23.055], [9.314, 3.016, 17.533], [6.069, 8.54, 14.817], [5.546, 1.668, 21.665], [5.121, 10.03, 16.028], [7.297, 8.031, 21.955], [7.297, 4.149, 23.428], [5.546, 5.444, 23.06], [0.298, 2.777, 21.957], [3.797, 4.148, 23.432], [8.875, 5.538, 17.866], [7.563, 10.24, 13.941], [9.128, 4.135, 19.331], [1.457, 8.67, 17.682], [1.918, 3.231, 17.529], [1.784, 6.051, 13.307], [2.428, 0.779, 18.541], [0.296, 4.147, 23.428], [9.047, 6.913, 21.662], [0.336, 2.952, 19.735], [7.299, 6.592, 23.482], [7.302, 8.217, 19.853], [7.297, 2.781, 21.954], [2.046, 6.91, 21.669], [0.501, 6.942, 16.119], [3.795, 8.03, 21.959], [7.721, 8.289, 16.327], [7.296, 9.399, 23.43], [0.295, 9.397, 23.426], [7.55, 2.899, 19.601], [2.046, 1.66, 21.667], [2.137, 5.92, 18.131], [3.802, 8.676, 19.748], [3.794, 6.59, 23.487], [3.723, 2.08, 17.964], [9.047, 1.663, 21.667], [7.187, -0.041, 16.27], [5.822, 8.6, 17.416], [1.918, 4.361, 19.346], [3.796, 2.781, 21.957], [1.243, 8.917, 15.733], [2.937, 3.486, 14.034], [1.958, 9.505, 19.412], [2.046, 5.441, 23.06], [5.546, 4.196, 21.473], [3.796, 1.34, 23.483], [3.798, 9.398, 23.432], [0.362, 1.557, 18.086], [7.295, 1.342, 23.48], [9.044, 9.441, 21.472], [0.273, 0.213, 19.626], [5.728, 9.312, 19.302], [9.047, 4.19, 21.471], [0.296, 1.338, 23.486], [0.196, 5.469, 19.631], [0.168, 6.916, 18.151], [3.885, 2.1, 15.892], [9.046, 5.443, 23.054], [7.484, 6.307, 15.639], [0.297, 8.026, 21.954], [2.048, 4.189, 21.476], [4.615, 5.776, 15.681], [7.206, 1.007, 12.168], [1.678, 4.281, 12.489], [9.141, 0.532, 17.889], [9.092, 8.29, 17.814], [5.803, 6.383, 14.357], [5.197, 0.672, 17.947], [7.428, 1.565, 17.872], [6.065, 4.172, 13.761], [7.055, 4.137, 11.737], [3.65, 3.188, 19.616], [0.799, 0.746, 16.278], [1.156, 10.111, 13.974], [8.881, 8.974, 14.939], [0.666, 2.62, 13.627], [8.15, 4.442, 16.263], [4.831, 2.519, 13.962], [3.081, 10.079, 15.834], [4.348, 6.734, 13.015], [5.727, 0.757, 14.415], [2.679, 7.714, 14.913], [2.412, 5.41, 15.898], [2.094, 1.441, 14.96]]}, "notes_on_the_results": {"known_limit": "Where our DFT code holds a lanthanide's 4f shell in the core, it uses pslibrary's PAW files with an added f projector. That projector was set by agreement with VASP, so a repeat in VASP isn't wholly independent. "}, "run_times": ["melt and quench of 2 cells with the learned potential PET-MAD, 64 runs (167 atoms): 2,138 to 7,939 s each on 4 vCPUs (AMD EPYC, Intel Xeon).", "r²SCAN relaxation in our DFT code, 128 runs (167 atoms): 136 to 1,283 s each on 16 vCPUs (AMD EPYC, Intel Xeon).", "HSE06 single point in our DFT code, 4 runs (167 atoms): 531 to 1,352 s each on 16 vCPUs (AMD EPYC, Intel Xeon)."]}